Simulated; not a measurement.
{"property": "formation energy and charge levels of a defect in a 2D semiconductor or insulator", "host": "monolayer phosphorene (black phosphorus)", "formula": "P", "defect": "O on a site of P beside a vacancy on a site of P in the same plane of atoms", "symbol": "O_P–v_P", "series": ["Atoms on a site of P, beside a vacancy on a site of P in the same plane of atoms, in monolayer phosphorene, with what is put in changing", "Monolayers with O on the site of an atom beside a vacancy on the site of an atom in the same plane of atoms, with the host changing"], "method": "Plane-wave PAW DFT in our DFT code, on a free-standing monolayer that repeats only in its plane, with no symmetry and no vibrations. r²SCAN+rVV10 made 92 rough relaxations in a cell of 48 sites at one k-point, from different sites, remade bonds, random moves and net spins, and from the lowest neutral shapes among 120 relaxations in a learned potential. The search had no starts from the learned potential PET-MAD. In 3,051 other cases its starts gave a neutral form over 0.1 eV (4% of a typical gap) below the other first starts' in 1.0%, and such a form of another defect in 2.4%. That test covered only neutral states. r²SCAN+rVV10 relaxed the lowest few at each charge in the main cell of 144 sites at Γ, and HSE06, which has no dispersion here, relaxed the lowest few of those, and each charge's shape at the next. r²SCAN+rVV10 also tried HSE06's lowest. rev-vdW-DF2 relaxed only r²SCAN+rVV10's lowest, or failing that HSE06's. Each of these three functionals has its own lattice, which is held. Forces were brought under 0.025 eV/Å. The charges from −2 to +2 were tried. The screened hybrid is a single point on HSE06's structure. It is r²SCAN with a share of exact exchange that follows the sheet's calculated screening, from 7% at short range to 100% at long range. Spin–orbit coupling is only in the values that name it, which are single points with any moment along the normal. Each listed charge's lowest state in the main cell was tested by our DFT code's search for lower electronic states. A charged cell is corrected to a lone defect by our own form of the dielectric-slab correction (after Komsa and others, Phys. Rev. X 4, 031044), with r²SCAN+rVV10's static polarisabilities and the far atoms' potentials.", "lab_check_and_known_error": "This kind missed its lab check for levels, sites and ionisation energies, and passed it for the type of doping. The levels were measured by tunnelling in Mo and W dichalcogenides on substrates, while these sheets are free, and are themselves uncertain by 0.1 to 0.35 eV. With spin–orbit shifts added, HSE06's one-electron levels missed 21 measured depths by 0.30 eV on average (14% of the gap, against a mark of 10%), mostly by being shallower, and ordered 87% of clearly different pairs rightly. Its charge transition levels missed 12 by 0.29 eV (15%), the screened hybrid's by 0.27 (14%), and both ordered only 55% rightly. HSE06 had the measured type of doping in 24 of 26 cases, and the site, shape or spin in 10 of 14, some of them measured on thicker crystals, and two hosts' ionisation energies missed by 3% on average. Before doubtful measurements were set aside those were 25 of 29, 10 of 15 and, for three hosts, 6%. No formation energy was checked against a measurement. In r²SCAN+rVV10, and mostly in Mo and W dichalcogenides, a cell about twice as large moved formation energies and levels by 0.02 eV on average (under 1% of the mean energy or gap), though a shallow carrier's can move by 0.2. In that functional VASP repeated 49 formation energies to 0.02 eV on average (0.7% of their mean size), and 99 levels to under 0.01 eV (0.3% of the gap). In 59 cases from across this kind, a search with three times the starts found an HSE06 state that was over 0.1 eV lower (4% of a typical gap) at 10 of 195 charges, by up to 0.85 eV, though at none in a Mo or W dichalcogenide.", "definitions": "A defect counts as named while its guests stay near their sites and no other atom leaves its own by most of a bond. Other defects of the same atoms, such as swaps, weren't searched in full. Charge transition levels are thermodynamic, between the lowest shapes and spins found at each charge, and include the weakly screened energy of charging a sheet in vacuum. Of the band gaps, only the screened hybrid's and G₀W₀'s have that energy too, so a level just beyond another method's edge (a negative depth) can be inside a free sheet's gap. The screened hybrid's depths can be a few tenths of an eV too large, as its gap is mostly wider than G₀W₀'s and lacks spin–orbit coupling. A substrate or a dielectric would narrow the gap, and make donors and acceptors shallower. A carrier spreads over the cell if its mean weight on the outer half of the atoms is over 60% of that on all. A charge that is only such a carrier isn't counted, and a method that doesn't hold a charge has no value for its levels. A defect that is positive at mid-gap acts as a donor, and one that is negative as an acceptor, while a neutral one may still be a deep trap. There two charges are given where a level lies within 0.1 eV, and a neutral defect's spread carrier counts as given up. The screening length is 2π times the in-plane polarisability. One-electron levels are Kohn–Sham eigenvalues above that method's valence band, aligned by the far atoms with no charge correction. They're among the ten bands on either side of the last filled one, less those that spread over the cell. Without spin or spin–orbit coupling each holds two electrons. HSE06's solid reservoirs have r²SCAN+rVV10's cells, which are scaled to its own minimum unless they hold layers, chains or molecules. In a limit that is rich in one of the host's elements, the monolayer sets the other's, and no further compound is considered. A method in which the monolayer is unstable against its elements has no such limits. Heights count from the bent sheet, and nearest atoms are in Å from the defect's middle, with z along the normal. Moments are Hirshfeld's. A small v is a vacancy.", "notes": ["At the charge +2, r²SCAN+rVV10 didn't hold a further hole at the defect.", "At the charge +1, r²SCAN+rVV10 didn't hold a further hole at the defect.", "In HSE06 the level to the charge -2 lies well inside the conduction band, and isn't listed.", "In the screened hybrid the charge -1 is stable over less than 0.15 eV, which is within the method's error."], "host_values": {"lattice_constants_Å": {"HSE06": [3.284, 4.583], "r²SCAN+rVV10": [3.288, 4.587], "rev-vdW-DF2": [3.309, 4.541]}, "bonds_in_HSE06_Å": {"P–P": [2.2, 2.23]}, "band_gap_eV": {"HSE06": 1.6, "screened hybrid": 2.15, "r²SCAN+rVV10": 1.03, "rev-vdW-DF2": 0.78, "r²SCAN+rVV10 with spin–orbit coupling": 1.03, "G₀W₀ from r²SCAN, on HSE06's structure": 2.18}, "valence_band_from_the_vacuum_eV": {"HSE06": -5.46, "screened hybrid": -5.76, "r²SCAN+rVV10": -5.2, "rev-vdW-DF2": -5.16, "r²SCAN+rVV10 with spin–orbit coupling": -5.2}, "static_screening_length_in_r²SCAN+rVV10_Å": 32.4}, "formation_energy_when_neutral_eV": {"from O₂ gas and black P": {"HSE06": -0.98, "r²SCAN+rVV10": -1.18, "rev-vdW-DF2": -1.31}, "with P from the monolayer itself": {"HSE06": -0.96, "r²SCAN+rVV10": -1.0, "rev-vdW-DF2": -1.11}}, "energy_to_part_it_into_its_two_neutral_defects_eV": {"HSE06": 2.21, "r²SCAN+rVV10": 2.09, "rev-vdW-DF2": 1.98}, "charge_with_the_Fermi_level_at_mid_gap": {"HSE06": "0", "screened hybrid": "0", "r²SCAN+rVV10": "0", "rev-vdW-DF2": "0"}, "charges_stable_within_the_gap": {"HSE06": [0], "screened hybrid": [0, -1]}, "charge_transition_levels": [{"transition": "(0/-1)", "from_the_vacuum_eV": {"HSE06": -3.57, "screened hybrid": -3.71, "r²SCAN+rVV10": -3.75, "r²SCAN+rVV10 with spin–orbit coupling": -3.75}, "above_the_valence_band_eV": {"HSE06": 1.89, "screened hybrid": 2.05, "r²SCAN+rVV10": 1.45, "r²SCAN+rVV10 with spin–orbit coupling": 1.45}, "below_the_conduction_band_eV": {"HSE06": -0.3, "screened hybrid": 0.1, "r²SCAN+rVV10": -0.42, "r²SCAN+rVV10 with spin–orbit coupling": -0.42}}], "agreement_of_the_methods": "HSE06, r²SCAN+rVV10 and rev-vdW-DF2 agree on the sign of the formation energy from the elements, and span 0.33 eV, or 25% of the largest. HSE06, screened hybrid, r²SCAN+rVV10 and rev-vdW-DF2 agree on its charge at mid-gap. From the vacuum, the 3 functionals' (0/-1) levels span 0.18 eV, or 11% of HSE06's gap.", "states": [{"charge": 0, "method": "HSE06", "net_spin_μB": 0, "structure": "One P lies 0.44 Å inwards and 0.83 Å sideways from a site of P, with 3 P at 2.23, 2.26 and 2.35 Å. One O lies 0.56 Å inwards and 0.36 Å sideways from a site of P, with 2 P at 1.66 and 1.68 Å. Around a taken site of P, P–P has closed from 3.50 to 3.00 Å. A site of P is empty. The sheet bends by 0.3 Å across the cell.", "Bader_charges_e": ["P +0.02", "O -1.54"], "one_electron_levels_in_the_gap_eV": {"HSE06": [], "r²SCAN+rVV10 with spin–orbit coupling": []}, "nearest_atoms": ["P 1.48 0.03 0.38", "O -1.73 -0.81 0.31", "P -2.83 0.34 0.79", "P -1.59 -1.52 -1.21", "P 3.47 1.01 0.58", "P 1.75 -1.42 -1.34", "P 0.57 1.49 -1.22", "P -2.90 1.47 -1.15", "P -4.71 -0.88 0.77", "P -3.12 -3.10 -1.26", "P 0.12 -2.89 -1.14", "P 5.03 -0.56 0.75", "P -1.18 2.83 -0.98", "P -3.12 -3.78 0.87", "P -1.26 3.77 1.04", "P 3.44 -3.68 0.93", "P 3.67 1.82 -1.47", "P 0.16 -3.70 0.94"]}, {"charge": -1, "method": "HSE06", "net_spin_μB": 1, "structure": "One O lies 0.59 Å inwards and 0.34 Å sideways from a site of P, with 2 P at 1.67 Å. Around a taken site of P, P–P has closed from 3.50 to 3.00 Å. A site of P is empty, and around it P–P is 3.00 Å, against 3.50 Å in the perfect sheet. The two sites are 2.20 Å apart, in one plane of atoms. The sheet bends by 0.2 Å across the cell.", "largest_moments_μB": ["P 0.29", "P 0.27", "P 0.10"], "Bader_charges_e": ["O -1.54"], "one_electron_levels_in_the_gap_eV": {"HSE06": ["0.92: up, filled, 100% on P", "0.09 (×2): down, filled, 100% on P"], "r²SCAN+rVV10 with spin–orbit coupling": ["0.79: filled"]}, "charge_correction_eV": 0.61, "nearest_atoms": ["O -0.99 -0.74 0.29", "P -2.07 0.44 0.70", "P -0.79 -1.51 -1.19", "P 2.41 -0.37 0.84", "P 1.08 1.54 -1.05", "P -3.92 -0.82 0.75", "P -2.21 1.55 -1.25", "P -2.32 -3.10 -1.23", "P 0.93 -2.88 -1.06", "P 4.24 0.80 0.87", "P -2.34 -3.80 0.89", "P 0.93 -3.73 1.00"]}], "lowest_neutral_shapes_of_the_search": [{"method": "r²SCAN+rVV10, roughly, in the small cell", "above_the_lowest_eV": 0.0, "net_spin_μB": 0, "structure": "One P lies 0.40 Å inwards and 0.82 Å sideways from a site of P, with 3 P at 2.23, 2.27 and 2.37 Å. One O lies 0.54 Å inwards and 0.43 Å sideways from a site of P, with 2 P at 1.67 and 1.70 Å. Around a taken site of P, P–P has closed from 3.51 to 3.02 Å. A site of P is empty. The sheet bends by 0.2 Å across the cell."}, {"method": "r²SCAN+rVV10, roughly, in the small cell", "above_the_lowest_eV": 0.45, "net_spin_μB": 0, "structure": "One P lies 0.38 Å inwards and 0.85 Å sideways from a site of P, with 3 P at 2.23, 2.27 and 2.41 Å. One O lies 0.98 Å inwards and 1.24 Å sideways from a site of P, with 2 P at 1.66 and 1.68 Å. From it, that site's other neighbours are 1 P at 3.03 Å. A site of P is empty. Of the host's atoms, these have drawn together: P–P from 3.51 to 2.26 Å. Of the host's atoms, these have drawn apart: P–P from 2.21 to 2.84 Å. The sheet bends by 0.2 Å across the cell."}, {"method": "r²SCAN+rVV10, roughly, in the small cell", "above_the_lowest_eV": 0.46, "net_spin_μB": 0, "structure": "One P lies 0.50 Å inwards and 0.83 Å sideways from a site of P, with 1 O at 1.48 Å and 3 P at 2.24, 2.27 and 2.41 Å. One P lies 0.37 Å inwards and 0.82 Å sideways from a site of P, with 3 P at 2.25 (×2) and 2.38 Å. One O lies 0.71 Å outwards and 1.11 Å sideways from a site of P, with 1 P at 1.48 Å. A site of P is empty. A site of P is empty. The sheet bends by 0.2 Å across the cell."}], "run_times": ["r²SCAN+rVV10 single point in our DFT code (48 atoms): 12 s on 4 vCPUs (AMD EPYC).", "r²SCAN+rVV10 rough relaxations of the search, up to eight in turn, in our DFT code, 20 runs (47 atoms): 41 to 956 s each on 4 vCPUs (AMD EPYC 9755).", "relaxations with a learned potential, and not DFT (47 atoms): 12 s on one shared H100.", "r²SCAN+rVV10 single point in our DFT code, 5 runs (143 to 144 atoms): 41 to 352 s each on 16 vCPUs (AMD EPYC, AMD EPYC 9755).", "r²SCAN+rVV10 relaxation in our DFT code, 11 runs (143 atoms): 273 to 749 s each on 16 vCPUs (AMD EPYC 9755).", "HSE06 single point in our DFT code (144 atoms): 12 s on one H200.", "HSE06 relaxation in our DFT code, 8 runs (143 atoms): 14 to 33 s each on one H100.", "HSE06 search for a lower electronic state in our DFT code, 3 runs (143 atoms): 40 to 50 s each on one H100.", "r²SCAN+rVV10 search for a lower electronic state in our DFT code, in which at least one calculation stopped for want of memory, 2 runs (143 atoms): 261 to 355 s each on 16 vCPUs (AMD EPYC 9755).", "r²SCAN+rVV10 search for a lower electronic state in our DFT code, 2 runs (143 atoms): 16 to 36 s each on one H100.", "screened hybrid single point in our DFT code (144 atoms): 36 s on one H200.", "screened hybrid single point with a search for a lower electronic state in our DFT code, 3 runs (143 atoms): 47 to 131 s each on one H100.", "rev-vdW-DF2 single point in our DFT code (144 atoms): 42 s on 16 vCPUs (AMD EPYC).", "rev-vdW-DF2 relaxation with a search for a lower electronic state in our DFT code, 3 runs (143 atoms): 244 to 634 s each on 16 vCPUs (AMD EPYC 9755).", "r²SCAN+rVV10 spin–orbit single point in our DFT code (144 atoms): 17 s on one H200.", "r²SCAN+rVV10 spin–orbit single point with a search for a lower electronic state in our DFT code, 3 runs (143 atoms): 12 to 36 s each on one H100.", "r²SCAN+rVV10 search for a lower electronic state in our DFT code (143 atoms): 556 s on 16 vCPUs (AMD EPYC 9755)."]}